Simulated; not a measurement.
{"material": "amorphous Ge₃₇Se₆₃", "family": "infrared chalcogenide glasses", "design": {"base": "Ge", "second": "Se", "second_percent": 63, "third": null, "third_percent": 0, "fourth": null, "fourth_percent": 0}, "nominal_atomic_percent": {"Ge": 37.0, "Se": 63.0}, "method": "One cell of this glass, which learned potentials quenched from the melt and DFT then relaxed. One cell's values scatter about the glass's. The melts were cooled under a load, which was chosen to bring six trial glasses near their measured densities. So fast a quench leaves more disorder than a real glass has, and the composition may really crystallise or unmix. VASP then calculated the cells in r²SCAN+rVV10 at one k-point, without spin. A learned potential proposes how the ions follow a strain or a field, and directions in which it slides are pinned. That can leave one cell's modulus a fifth too high. The moduli are Voigt's averages, an upper bound. Neighbours are counted within 0.4 Å of the sum of their covalent radii but not across four-membered rings, and their means are over the atoms. The mean bond length averages each kind of bond's median. The formation energy is from the elements' crystals and molecules, with no correction. The electrons' responses are plain r²SCAN's. The spectrum is of independent electrons on a finer mesh, with the empty bands raised by HSE06's shift. Tauc's line is fitted where α is 100,000 to 400,000 per cm. The index is at 1550 nm, from that spectrum alone. The index leaves out the defects' absorption, below the Tauc gap or under 0.25 eV in r²SCAN. A nearly gapless cell's index can be a fifth from the others'.", "check_against_measurements": {"summary": "Against measurements on chalcogenide films and glasses, this method's mean error, and its root-mean-square error in a change, were: density 3% low and 4% (32 cases, and 1 with no value); Young's modulus 14% low and 20% (32 cases); index 7% high and 11% (18 cases); dielectric constant κ 4% high and 24% (8 cases, and 2 with no value); Tauc gap 22% low and 29% (27 cases). Over amorphous materials of all sorts, they were 1% high and 2% for 50 bond lengths, and 1% high and 13% for 53 coordination numbers. Between like materials the Tauc gap did no better than predicting no change. There were too few cases to judge dielectric constant κ. No formation energy or thermal conductivity was compared.", "properties": {"density": {"bar": "met", "least_change_taken_as_resolved": "10%"}, "Young's modulus": {"bar": "missed, with an error in a change of 20%, against a bar of 13% and 44% for predicting no change", "least_change_taken_as_resolved": "22%"}, "refractive index": {"bar": "missed, with an error in a change of 11%, against a bar of 3.5% and 22% for predicting no change", "least_change_taken_as_resolved": "13%"}, "mean bond length": {"bar": "missed, with an error in a change of 2.7% among films, against a bar of 2% and 22% for predicting no change", "least_change_taken_as_resolved": "4%"}, "mean coordination number": {"bar": "missed, with an error in a change of 13% (15% among films), against a bar of 10% and 69% for predicting no change", "least_change_taken_as_resolved": "17%"}}, "failed": {"Tauc gap, between like materials": "an error in a change of 29%, against a bar of 9% and 24% for predicting no change"}}, "atoms_in_the_cell": {"Ge": 37, "Se": 63}, "density_g_per_cm3": 4.357, "youngs_modulus_gpa": 20.848, "mean_coordination": 2.7, "mean_bond_length_angstrom": 2.389, "formation_energy_ev_per_atom": -0.187, "static_dielectric_constant": 11.13, "refractive_index": 2.697, "tauc_gap_ev": 1.277, "bulk_modulus_gpa": 15.037, "shear_modulus_gpa": 8.215, "electronic_dielectric_constant": 6.952, "hse06_gap_between_levels_at_gamma_ev": 1.374, "failures": [], "structure_from_the_learned_potential": {"cubic_cell_side_angstrom": 14.193, "positions_angstrom": {"Ge": [[3.654, 1.078, 4.426], [11.988, 5.71, 0.982], [13.654, 10.563, 5.349], [10.43, 0.084, 9.997], [13.113, 9.287, 1.644], [3.212, 6.417, 12.067], [5.177, 6.628, 1.045], [10.36, 2.448, 4.472], [11.075, 10.735, 10.631], [8.389, 5.294, 14.098], [5.277, 10.169, 6.266], [9.017, 4.937, 11.132], [5.024, 8.468, 9.528], [0.161, 5.517, 12.99], [3.599, 11.863, 9.083], [10.344, 2.959, 1.84], [2.879, 14.149, 13.022], [13.966, 6.827, 5.999], [8.447, 11.034, 4.874], [6.005, 0.429, 0.014], [12.26, 2.647, 11.247], [1.917, 2.944, 11.574], [12.009, 12.421, 3.063], [1.079, 13.192, 3.303], [6.718, 7.991, 3.844], [11.808, 12.591, 12.831], [10.434, 14.094, 6.443], [4.528, 4.832, 4.219], [2.519, 1.013, 8.147], [12.712, 8.446, 8.203], [9.4, 3.462, 8.38], [0.618, 11.377, 0.17], [7.64, 12.152, 12.049], [1.935, 8.998, 7.528], [8.502, 13.955, 2.827], [1.404, 3.519, 5.649], [4.574, 0.439, 11.2]], "Se": [[6.159, 12.312, 14.062], [11.15, 8.45, 9.982], [4.954, 9.584, 4.021], [6.929, 8.153, 1.498], [0.518, 12.751, 5.624], [8.473, 6.898, 12.351], [7.135, 11.537, 6.804], [13.685, 4.727, 4.967], [0.266, 6.775, 8.361], [1.321, 8.391, 5.091], [7.446, 1.459, 1.534], [0.968, 10.559, 2.399], [8.584, 1.355, 9.166], [2.646, 11.803, 13.231], [10.578, 14.043, 1.791], [0.127, 4.136, 10.657], [9.796, 4.138, 6.159], [13.854, 10.487, 7.926], [3.245, 9.873, 10.35], [4.688, 6.23, 10.227], [9.719, 5.7, 1.874], [4.011, 7.94, 13.674], [9.194, 3.378, 12.946], [10.356, 0.231, 12.397], [12.411, 1.104, 9.285], [3.427, 6.147, 2.584], [3.653, 2.349, 9.896], [6.475, 1.465, 12.108], [8.463, 0.853, 4.984], [3.671, 13.126, 3.542], [7.18, 9.322, 9.869], [13.357, 7.061, 2.434], [8.752, 8.678, 4.806], [11.07, 10.295, 2.1], [7.477, 11.831, 2.853], [13.702, 9.483, 13.544], [3.246, 4.876, 6.244], [1.723, 13.299, 9.373], [6.658, 5.778, 4.725], [12.727, 3.526, 1.439], [13.342, 13.254, 0.351], [10.663, 11.853, 5.276], [5.572, 13.042, 9.735], [6.807, 9.85, 12.132], [4.965, 8.019, 7.219], [12.166, 1.067, 5.13], [3.287, 4.211, 13.021], [10.2, 10.785, 12.887], [4.376, 0.958, 6.738], [11.773, 7.739, 6.155], [9.828, 12.112, 9.146], [1.126, 7.305, 11.551], [7.59, 4.776, 9.243], [6.208, 4.581, 0.485], [3.808, 1.164, 0.602], [12.034, 6.442, 12.955], [0.653, 2.288, 7.547], [11.059, 4.569, 9.838], [3.337, 11.447, 6.746], [13.112, 11.887, 10.97], [1.57, 2.045, 3.813], [5.282, 2.648, 3.614], [0.85, 1.108, 12.585]]}}, "structure_relaxed_by_dft": {"cubic_cell_side_angstrom": 14.294, "positions_angstrom": {"Ge": [[3.544, 1.241, 4.463], [12.1, 5.747, 1.049], [13.82, 10.609, 5.586], [10.611, 0.086, 10.094], [13.288, 9.352, 1.599], [3.305, 6.298, 12.012], [5.262, 6.678, 0.879], [10.474, 2.399, 4.658], [11.334, 10.864, 10.774], [8.48, 5.283, 14.274], [5.277, 10.154, 6.476], [9.069, 5.001, 11.261], [5.234, 8.097, 9.619], [0.184, 5.493, 13.153], [3.004, 11.917, 9.543], [10.46, 2.949, 2.038], [2.899, 14.22, 13.05], [14.023, 6.978, 6.044], [8.375, 11.113, 4.863], [6.046, 0.389, 14.192], [12.326, 2.673, 11.435], [1.898, 2.949, 11.725], [12.117, 12.39, 3.252], [1.12, 13.224, 3.404], [6.666, 8.094, 3.811], [12.001, 12.722, 12.972], [10.252, 14.078, 6.52], [4.523, 4.941, 4.007], [2.296, 1.383, 8.138], [12.955, 8.486, 8.4], [9.523, 3.446, 8.551], [0.673, 11.471, 0.112], [7.345, 12.404, 11.603], [2.213, 9.025, 7.752], [8.594, 14.067, 2.796], [1.313, 3.773, 5.512], [4.493, 0.501, 11.197]], "Se": [[6.152, 12.387, 13.796], [11.457, 8.553, 10.23], [4.933, 9.674, 4.165], [6.9, 8.295, 1.463], [0.626, 12.787, 5.719], [8.476, 6.916, 12.54], [7.125, 11.628, 6.824], [13.683, 4.972, 4.835], [0.2, 6.644, 8.382], [1.298, 8.553, 5.177], [7.634, 1.395, 1.328], [1.047, 10.616, 2.343], [8.704, 1.365, 9.385], [2.605, 11.858, 13.099], [10.771, 14.126, 1.954], [0.081, 4.149, 10.84], [9.839, 4.087, 6.305], [14.226, 10.486, 8.183], [3.569, 9.456, 10.454], [4.676, 5.818, 10.132], [9.827, 5.693, 1.972], [4.466, 7.9, 13.336], [9.239, 3.403, 13.032], [10.47, 0.209, 12.49], [12.511, 1.253, 9.399], [3.447, 6.276, 2.361], [3.587, 2.475, 9.991], [6.382, 1.564, 12.145], [8.432, 0.887, 4.933], [3.69, 13.337, 3.728], [7.462, 8.9, 9.976], [13.532, 7.133, 2.421], [8.727, 8.771, 4.74], [11.242, 10.306, 2.158], [7.498, 11.975, 2.811], [13.882, 9.556, 13.598], [3.197, 5.128, 5.976], [1.374, 13.872, 9.176], [6.658, 5.833, 4.57], [12.813, 3.535, 1.52], [13.491, 13.341, 0.454], [10.599, 11.85, 5.304], [5.234, 13.141, 9.709], [7.106, 9.985, 12.02], [5.208, 7.9, 7.24], [12.163, 0.933, 5.451], [3.24, 4.207, 13.213], [10.449, 10.899, 12.997], [4.204, 1.335, 6.762], [11.865, 7.972, 6.346], [10.148, 12.193, 9.166], [1.179, 7.243, 11.726], [7.681, 4.762, 9.36], [6.327, 4.575, 0.635], [3.847, 0.968, 0.631], [12.149, 6.466, 13.114], [0.604, 2.942, 7.592], [11.135, 4.624, 10.009], [3.285, 11.339, 7.011], [13.343, 12.096, 11.106], [1.416, 2.118, 3.823], [5.17, 2.706, 3.456], [0.864, 1.114, 12.776]]}}, "run_times": ["melt and quench on a learned NEP in LAMMPS, and an anneal on PET-MAD-S 1.6, 6 runs (100 atoms): 695 to 2,226 s each on 4 vCPUs (AMD EPYC, Intel Xeon).", "r²SCAN+rVV10 relaxation in VASP, 6 runs (100 atoms): 314 to 1,450 s each on 16 vCPUs (AMD EPYC, Intel Xeon).", "r²SCAN response to a field in VASP, 4 runs (100 atoms): 1,008 to 1,135 s each on 16 vCPUs (Intel Xeon).", "r²SCAN+rVV10 force constants in VASP, 4 runs (100 atoms): 441 to 494 s each on 16 vCPUs (AMD EPYC, Intel Xeon).", "r²SCAN+rVV10 elastic constants in VASP, 6 runs (100 atoms): 695 to 1,020 s each on 16 vCPUs (AMD EPYC, Intel Xeon).", "HSE06 levels in VASP, 4 runs (100 atoms): 159 to 249 s each on 16 vCPUs (AMD EPYC, Intel Xeon).", "r²SCAN optical spectrum in VASP, 4 runs (100 atoms): 367 to 663 s each on 16 vCPUs (AMD EPYC, Intel Xeon)."]}